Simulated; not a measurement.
{"formula": "TlPu2O6", "space_group": "P312", "property": "orbital make-up of the electronic states", "method": {"name": "r²SCAN+U (U = 1 eV on Pu), with Löwdin's projections of the states", "program": "dft", "known_error": "We haven't tested it with a U on an f shell, and without a U another choice of orbitals often changes a share by 10 to 60% of itself, and typically moves a centre by 0.1 eV, or by 0.3 for an early metal's d and 0.7 for a metal's p."}, "notes": ["The DFT code projects the states on free atoms' orbitals, made orthogonal by Löwdin's method, and our own script averages over energy, so counts and shares are approximate.", "A shell's centre is the mean energy of the middle 80% of its filled states, over all its element's atoms, and its marks are the means around their 10% and 90% points. Its count includes its share of the bonds, so a formally empty shell has one too.", "What a shell has below the lowest energy that is counted, as in the 2s bands of N, O and F, is left out, so its count can be short.", "Energies are from the valence-band top, and states are counted down to −12 eV, or −17 for Tl 6s. A shell may have gaps between its marks, so its centre is a mean and needn't be a level. Weight in a distant band can pull a mark far out, and the centre too.", "The U lowers the filled states of the shell that it acts on and raises the empty ones, so these figures depend on its size.", "In reality the 5f states of Pu are much changed by spin–orbit coupling and by correlation, which are left out, so their figures are only a rough guide.", "The shares of the highest filled and the lowest empty state are means over any states that are degenerate with them. Those within 0.3 eV can differ, since a flatter band nearby can outweigh that state.", "The rest of the states lies in shells that aren't named, such as most elements' outer s, or in no orbital, as between the atoms. Most metals' empty p shells aren't projected on, so their neighbours' counts and shares take in part of that weight.", "The d shell of Pu is wide enough to take in part of the neighbours' states, so its weight in the filled states can be too high.", "These states are calculated without spin–orbit coupling, which would split Tl 6p.", "The remaining notes are on the crystal's structure and ground state.", "With spin–orbit coupling a gap in r²SCAN+U is usually too narrow, so it needn't be nearer the real one than the gap without.", "r²SCAN+U can choose the wrong magnetic order, or give one to a crystal that really has none.", "With a U, an order of the f orbitals can distort a crystal far more than it really does."], "caution": "The crystal's structure or ground state is in some doubt; see the notes after the results.", "structure": {"cell": {"a": 5.849, "c": 4.488}, "sites": [["Tl", "1a", 0, 0, 0], ["Pu", "1d", "1/3", "2/3", 0.5], ["Pu", "1f", "2/3", "1/3", 0.5], ["O", "6l", 0.0092, 0.349, 0.2668]], "relaxed_in": "r²SCAN+U (U = 1 eV on Pu)", "starting_structure": "a calculated one from the Open Quantum Materials Database"}, "values": {"filled_shells": {"Tl 6s": {"electrons_per_atom": 0.9, "centre_eV": -5.87, "lower_mark_eV": -7.6, "upper_mark_eV": -2.4}, "Tl 6p": {"electrons_per_atom": 0.7, "centre_eV": -3.9, "lower_mark_eV": -4.7, "upper_mark_eV": -2.0}, "Pu 6d": {"electrons_per_atom": 1.4, "centre_eV": -3.59, "lower_mark_eV": -5.2, "upper_mark_eV": -1.9}, "Pu 5f": {"electrons_per_atom": 4.7, "centre_eV": -1.84, "lower_mark_eV": -3.5, "upper_mark_eV": -0.5}, "O 2p": {"electrons_per_atom": 4.6, "centre_eV": -2.84, "lower_mark_eV": -4.6, "upper_mark_eV": -1.3}}, "shares_within_0.3_eV_of_the_valence_band_top_percent": {"Pu 5f": 52, "O 2p": 41, "Pu 6d": 1, "Tl 6s": 1, "the rest": 5}, "shares_within_0.3_eV_of_the_conduction_band_bottom_percent": {"Pu 5f": 74, "O 2p": 12, "Tl 6s": 8, "Pu 6d": 1, "the rest": 4}, "shares_of_the_highest_filled_state_percent": {"Pu 5f": 51, "O 2p": 44, "the rest": 4}, "shares_of_the_lowest_empty_state_percent": {"Pu 5f": 54, "O 2p": 19, "Tl 6s": 15, "Pu 6d": 2, "the rest": 9}}, "ground_state": {"method": "r²SCAN+U", "program": "dft", "energy_above_hull_meV_per_atom": 247, "magnetic_order": "antiferromagnetic"}, "notes_on_the_results": {"notes": ["The remaining notes are on the crystal's structure and ground state.", "The crystal's structure is within 0.1 Å of space group P-31m.", "The crystal's relaxation began in space group P-31m with 9 atoms in the primitive cell, and didn't keep that symmetry.", "The ground state's moments on plutonium are the spins alone, without the orbital moments that spin–orbit coupling brings. The real moments on plutonium, and their order, may be quite different, or they may vanish.", "The electrons with a U may settle in several states, and this is the lowest that a search found in this cell."]}, "run_times": {"this_property": ["r²SCAN+U single point with density of states (18 atoms, 75 k-points, 847-point k-mesh for the density of states, spin-polarised): 51 s on 16 vCPUs (Intel Xeon)."]}}